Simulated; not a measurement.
{"formula": "V3S4", "space_group": "C2/m", "property": "optical response and colour of a metal", "method": {"name": "r²SCAN", "program": "dft", "known_error": "In our tests on 21 metals, its reflectance near 633 nm missed the measured one by 4 percentage points in the median, but by 19 to 28 in copper, TiN and AuAl₂, and in an earlier test by 38 in VN."}, "notes": ["The spectrum is that of independent particles, without local fields or spin–orbit coupling. The free electrons' damping isn't calculated, but taken as 0.1 eV. The transitions between bands are smeared by 0.1 eV, and their lifetimes, which would smooth peaks and dips, are left out.", "A reflectance is a flat surface's at normal incidence, and the colour is that of its mirror reflection in daylight. They and ε are means over polarisations. The film is free-standing and has that mean ε, and the sunlight is AM1.5G. The sphere is far smaller than the wavelength, and a value for a range is a mean over photon energy.", "These are the figures of the magnetic order that is given, and can change much with that order. The plasma energy and colour can be far off if the moments are false. Its magnetic order, with its orbitals, has less symmetry than the structure, and so adds to any difference between polarisations. Domains, or warmth, would average that part out.", "The remaining notes are on the crystal's structure and ground state.", "r²SCAN can give a metal moments that are too large, or that the real one lacks, and can choose the wrong order.", "r²SCAN's large moments on V made several metals' volumes over 5% too large in our tests."], "caution": "The crystal's structure or ground state is in some doubt; see the notes after the results.", "values": {"unscreened_plasma_energy_of_free_electrons_eV": null, "polarisation_of_plasmon_and_onset": "none, as they are those of the mean ε", "lowest_plasmon_eV": null, "interband_onset_eV": null, "reflectance_percent": {"450 nm": 31, "550 nm": 31, "633 nm": 35, "650 nm": 35}, "permittivity_at_633_nm": {"ε1": 7.7, "ε2": 8.6}, "interband_ε2": {"0.5 eV": 7.5, "0.75 eV": 4.8, "1 eV": 9.0, "1.25 eV": 12, "1.5 eV": 11, "2 eV": 8.5, "3 eV": 7.7, "5 eV": 8.7}, "colour_CIELAB": {"L*": 63, "a*": 2, "b*": 1, "C*": 2}, "sunlight_absorbed_by_an_opaque_piece_percent": 64, "daylight_through_a_10_nm_film_percent": 46, "width_of_hyperbolic_range_eV": 0.0, "absorption_of_a_small_sphere_in_water_um2_per_um3": {"400 to 700 nm": 11, "700 to 1350 nm": 4.6}, "mean_interband_ε2_from_800_to_2500_nm": 8.5}, "structure": {"cell": {"a": 12.697, "b": 3.401, "c": 6.013, "beta": 116.42}, "sites": [["V", "2a", 0, 0, 0], ["V", "4i", 0.2596, 0, 0.2921], ["S", "4i", 0.1165, 0, 0.4458], ["S", "4i", 0.3645, 0, 0.0232]], "relaxed_in": "r²SCAN", "starting_structure": "a measured one from the Crystallography Open Database"}, "ground_state": {"method": "r²SCAN", "program": "dft", "energy_above_hull_meV_per_atom": 0, "magnetic_order": "antiferromagnetic"}, "notes_on_the_results": {"notes": ["In this method it is a semimetal, whose few free carriers depend on how the Fermi level is smeared. Their plasma energy comes out about 0.5 eV (0.9 at 52° from c, 0.3 at 16° from b and 0.2 at 28° from a), which is too rough to count as a value, and the plasmon gets none either.", "Up to 8 eV, the mean ε₂ of the transitions between bands has local peaks of 12 at 1.3 eV and 9.0 at 4.5 eV. It is already over 1 at 0.3 eV, the lowest energy that is looked at, so no onset is given.", "At 633 nm, depending on the polarisation, the reflectance runs from 32 to 37%, a contrast of 5 points.", "The absorption of a small sphere of it in water has no strong, clear peak between 0.5 and 5 eV, but rises to 40 μm² per μm³ by 5 eV. The sphere's plasmon needs ε₁ near −3.5 and a small ε₂.", "From 6.16 eV to 8 eV, the highest that is looked at, ε₁ is negative for one polarisation and positive for another, and that is the widest of several such stretches. But to count as hyperbolic it has to be larger in size than ε₂ in both, and no such range is 0.05 eV wide. Within that stretch it comes nearest at 7.91 eV, where ε is −0.40 + 3.7i at 19° from a and 0.42 + 3.9i at 12° from c.", "The remaining notes are on the crystal's structure and ground state.", "Its volume ends 6% larger than in the measured structure from which it began, which is beyond the usual error.", "In its magnetic order, a distortion strains the crystal by up to 1.0% and shifts atoms by up to 0.02 Å, which is averaged out in the structure that is given.", "The ground state's bands, in r²SCAN, touch or overlap only slightly, and that functional can close a real gap."]}, "run_times": {"this_property": ["r²SCAN single point with independent-particle optics (14 atoms, 432 k-points, 100 empty bands, spin-polarised): 2.5 h on 16 vCPUs (AMD EPYC)."]}}